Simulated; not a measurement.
{"formula": "Zr3BrCl7", "space_group": "P3m1", "property": "band gap", "method": {"name": "HSE06, without phonons or spin–orbit coupling", "program": "dft", "known_error": "We have no test on such magnets, and in our tests on 44 magnetic insulators of 3d metals HSE06 missed the measured gap by 0.7 eV on average."}, "notes": ["Whether the gap is direct is judged in the zone of the magnetic cell, which is twice as large as the crystal's primitive cell and folds its bands.", "The remaining notes are on the crystal's structure and ground state.", "r²SCAN+rVV10 can choose the wrong magnetic order, or give one to a crystal that really has none."], "values": {"band_gap_eV": 1.62, "gap_type": "indirect, but nearly direct", "least_direct_gap_eV": 1.63, "sizes_of_the_largest_moments_within_atomic_spheres_μB": {"Zr": 0.34}}, "structure": {"cell": {"a": 7.072, "c": 6.403}, "sites": [["Zr", "3d", 0.1464, 0.8536, 0], ["Br", "1a", 0, 0, 0.3191], ["Cl", "1b", "1/3", "2/3", 0.7734], ["Cl", "3d", 0.5003, 0.4997, 0.217], ["Cl", "3d", 0.8298, 0.1702, 0.7526]], "relaxed_in": "r²SCAN+rVV10", "starting_structure": "a calculated one from the Alexandria database"}, "ground_state": {"method": "r²SCAN+rVV10", "program": "dft", "energy_above_hull_meV_per_atom": 0, "band_gap_eV": 1.06, "magnetic_order": "antiferromagnetic"}, "run_times": {"this_property": ["HSE06 single point with band energies (22 atoms, 18 k-points, bands at 4 k-points, spin-polarised): 93 s on 16 vCPUs (AMD EPYC)."]}}